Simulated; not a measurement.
{"formula": "Bi2MoO6", "space_group": "Pca2_1", "property": "surface energy and band edges", "of": {"face": "(1 1 1)", "terminations": ["2 O, with 2 O at 0.17 Å and 2 Bi at 0.29 Å beneath it as cut", "2 Bi, with Bi2O6 at 0.22 Å beneath it as cut"]}, "method": {"name": "r²SCAN on a slab", "program": "dft"}, "notes": ["The slab's two sides differ, so its energy and stress are their means, and any pair of numbers is in the order of the terminations.", "The slab is bare and stoichiometric. A learned potential (PET-OMat) chose its cut.", "The values leave out spin–orbit coupling."], "caution": "Some of these results are doubtful; see the notes after them.", "values": {"mean_surface_energy_J_per_m2": null, "ionisation_energy_eV": null, "electron_affinity_eV": null}, "structure": {"cell": {"a": 5.54, "b": 16.318, "c": 5.551}, "sites": [["Bi", "4a", 0.0256, 0.0772, 0.0126], ["Bi", "4a", 0.0234, 0.5771, 0.5], ["Mo", "4a", 0.0073, 0.7496, 0.9806], ["O", "4a", 0.0723, 0.6431, 0.8836], ["O", "4a", 0.0816, 0.1445, 0.4004], ["O", "4a", 0.1973, 0.272, 0.7145], ["O", "4a", 0.2228, 0.7713, 0.6375], ["O", "4a", 0.2352, -0.0003, 0.7257], ["O", "4a", 0.2356, 0.4997, 0.211]], "relaxed_in": "r²SCAN", "starting_structure": "a measured one from the Crystallography Open Database", "slab": {"atoms": 180, "thickness_A": 19.1, "surface_cell": {"a": 7.84, "b": 17.23, "gamma": 76.9}}}, "ground_state": {"method": "r²SCAN", "program": "dft", "energy_above_hull_meV_per_atom": 0, "magnetic_order": "none"}, "notes_on_the_results": {"notes": ["As cut, the slab has an electric field inside, from a polar cut or from charge that passes between its sides, and it wasn't relaxed. Another termination of this face needn't have one. Such a field tilts a slab's levels, and makes its energy depend on its thickness. So its figures are unreliable, and none is given as a value.", "The cut breaks 12.2 Bi–O (2.18 to 2.59 Å) and 3.0 Mo–O (2.28 to 2.29 Å) bonds per nm², besides 1.5 Bi–O (2.91 Å) contacts, for the two new faces together.", "The remaining notes are on the crystal's structure and ground state.", "Only estimates put some other structures of this formula higher, so one may still be lower. They rest partly on a stored DFT result in the DFT code's r²SCAN+rVV10, shifted by a fit to the scale of the DFT code's r²SCAN, and partly on a structure that a learned potential relaxed, and DFT didn't.", "Without spin–orbit coupling, a wide gap in r²SCAN of an oxide of Bi is typically within about 10% of the measured edge of absorption."], "on_the_method": {"known_error": "None applies, since it gives no value."}}, "run_times": {"this_property": ["The learned potential PET-OMat, first guess at the structure, which DFT may not use (36 atoms): 16 s on 4 vCPUs (AMD EPYC).", "The learned potential PET-OMat, screening and relaxations of candidate slabs, 6 runs: from 2.6 min (at most 128 atoms, 1 face) to 15 min (at most 128 atoms, 12 faces) on 16 vCPUs (AMD EPYC), summing to 35 min.", "r²SCAN relaxation in a fixed cell, 6 runs (3 k-points, cell with vacuum): from 46 s (72 atoms, 9 steps) to 1.8 min (108 atoms, 9 steps) on 16 vCPUs, summing to 7.7 min.", "r²SCAN single point, 15 runs: from 22 s (72 atoms, 3 k-points, cell with vacuum) to 16 min (180 atoms, 28 k-points, cell with vacuum) on 16 vCPUs, summing to 42 min.", "r²SCAN single point, 4 runs (36 atoms): from 40 s (40 k-points) to 1.7 min (42 k-points) on 4 vCPUs, summing to 5.2 min.", "r²SCAN single point with band energies, 3 runs (108 atoms, 8 k-points, cell with vacuum): from 3.1 min (bands at 22 k-points) to 3.2 min (bands at 18 k-points) on 16 vCPUs (AMD EPYC), summing to 9.5 min.", "r²SCAN single point with band energies (36 atoms, 18 k-points, bands at 1 k-point): 19 s on 4 vCPUs (AMD EPYC).", "HSE06 single point with band energies (36 atoms, 18 k-points, bands at 2 k-points): 87 s on 16 vCPUs (AMD EPYC).", "HSE06 single point (72 atoms, 3 k-points, cell with vacuum): 10 min on 32 vCPUs (AMD EPYC).", "HSE06 single point, 2 runs (72 atoms, 3 k-points, cell with vacuum): 25 to 29 min each on 16 vCPUs (AMD EPYC).", "Together these used 46 vCPU-hours.", "These runs were for 5 cuts of its faces together."]}}